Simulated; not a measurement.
{"formula": "Cs6PbS4", "space_group": "P6_3mc", "property": "lattice thermal conductivity", "of": {"temperature_K": 300}, "method": {"name": "the phonons' Boltzmann equation with three-phonon, four-phonon and isotope scattering, and wave-like tunnelling between branches, on forces from r²SCAN+rVV10", "program": "The DFT code, phono3py 4.13 and FourPhonon 1.3, with our own scripts for the force constants", "known_error": "In our tests near 300 K, some in PBEsol, crystals that were too anharmonic for this method or had imaginary modes came out at 0.3 to 4 times the measured value."}, "notes": ["The crystal is taken as perfectly ordered, and any mixing of its elements on one kind of site, as in a solid solution, would usually lower the conductivity, and greatly if their masses differ widely.", "An element's sites are numbered in the order in which the structure lists them.", "Wavevectors q are in the reciprocal axes of the conventional cell.", "The vibrations are calculated without spin–orbit coupling, which can shift them with such heavy atoms."], "caution": "Some of these results are doubtful; see the notes after them.", "structure": {"cell": {"a": 11.214, "c": 7.949}, "sites": [["Cs", "6c", 0.1477, 0.8523, 0], ["Cs", "6c", 0.4731, 0.5269, 0.3039], ["Pb", "2b", "1/3", "2/3", 0.6754], ["S", "2b", "1/3", "2/3", 0.0205], ["S", "6c", 0.1898, 0.8102, 0.5804]], "relaxed_in": "r²SCAN+rVV10", "starting_structure": "a guess, made by putting other elements into another crystal's structure, and relaxing or resizing it with learned potentials"}, "values": {"conductivity_W_per_m_K": null}, "ground_state": {"method": "r²SCAN+rVV10", "program": "dft", "energy_above_hull_meV_per_atom": 0, "magnetic_order": "none"}, "notes_on_the_results": {"notes": ["The conductivity isn't settled, since in displacements as large as thermal motion's at 300 K the cubic forces are 30.1% of the harmonic ones, and we trust force constants of the lattice at rest only up to 30%. Its phonons' widths are on average 6.9% of their frequencies. The fitted force constants give no imaginary phonon.", "The solution itself came to 0.45 W/(m K), as a mean over directions. That and the figures below may be far off, and count as no values. In our tests, crystals that were too anharmonic mostly came out at 0.4 to 0.9 times their measured conductivities, but CuI at 4 times. The force constants were fitted to the forces in 64 randomly displaced supercells, with Born charges found by perturbation theory with r²SCAN.", "By direction, the solution came to 0.45 W/(m K) in the plane of a and b, and 0.45 along c.", "The heat capacity is 1.03 MJ/(m³ K). In displacements as large as classical thermal motion's, the cubic forces are 30% of the harmonic ones. The strongest bonds set that figure, which says little of a loosely held atom. Over all the modes, most of which carry little heat, the phonons' widths are on average 6.9% of their frequencies. Four-phonon collisions make 14% of the scattering of those that carry the heat.", "Half of the heat is carried by phonons below 18 cm⁻¹, and nine tenths below 55, in a spectrum that reaches 240 and whose widest gap runs from 85 to 112. Half is carried by free paths of over 13 nm, in modes that hold 0.66% of the heat capacity. Half is carried by phonons that are faster than 1.2 km/s, and half by those that live longer than 11 ps. These medians follow whichever modes still carry the heat, so more scattering can raise them.", "By frequency, in steps of 10 cm⁻¹ from zero, the shares of the heat are 24, 30, 19, 10, 4, 4, 2, 1 and 0%, with 5% above 90. By branch, counted from the lowest at each wavevector, the first 6 carry 21, 20, 25, 3, 5 and 3%, and the other 60 together 24%.", "These are the 8 modes with the largest shares of the heat on this mesh of 225 wavevectors, each with its number of equivalent wavevectors, its frequency, speed and lifetime, and their joint share: branch 3 at q = (1/5, 0, 1/9), ×12, 21 cm⁻¹, 2.2 km/s, 11 ps, 8.3%; branch 3 at q = (1/5, 0, 0), ×6, 18 cm⁻¹, 2.5 km/s, 14 ps, 8.2%; branch 1 at q = (1/5, 0, 1/9), ×12, 9 cm⁻¹, 1.2 km/s, 27 ps, 5.6%; branch 2 at q = (1/5, 0, 0), ×6, 9 cm⁻¹, 1.3 km/s, 33 ps, 5.4%; branch 2 at q = (1/5, 0, 1/9), ×12, 10 cm⁻¹, 1.2 km/s, 22 ps, 4.5%; branch 3 at q = (0, 0, 1/9), ×2, 9 cm⁻¹, 1.9 km/s, 53 ps, 4.0%; branch 1 at q = (1/5, 0, 0), ×6, 8 cm⁻¹, 1.2 km/s, 30 ps, 3.7%; branch 2 at q = (0, 0, 1/9), ×2, 6 cm⁻¹, 1.3 km/s, 65 ps, 2.4%. The modes nearest Γ also stand for the longer waves that the mesh misses, so their shares, and those of the lowest frequencies, depend on the mesh.", "It would be 10% higher without four-phonon scattering, the same with one isotope of each element, and the same by relaxation times. Tunnelling between modes gives 38% of it, or 0.17 W/(m K), which is left out of the shares of the heat above. Our own correction for the longest sound waves, which phono3py's mesh samples poorly, gives 10% of the conductivity. In grains of 100 nm, whose walls scatter every phonon, it is 0.40 W/(m K), or 89% as much. That includes 0.17 W/(m K) of tunnelling, which was calculated again with the walls' scattering added to the modes' widths. Of the heat in those grains, tunnelling aside, half is carried below 21 cm⁻¹ and nine tenths below 61, and the lowest three branches carry 58%. Tunnelling isn't calculated again for the mean values without four-phonon scattering and with one isotope of each element, but is held at 0.17 W/(m K).", "By the fitted force constants, the lowest optical mode at Γ is 31 cm⁻¹, moving the atoms mostly perpendicular to c, with 77% of its kinetic energy on Cs (60% on Cs1 and 17% on Cs2), 12% on Pb and 11% on S; and the lowest mode of the waves that double the cell, at M, is 17 cm⁻¹, moving the atoms mostly perpendicular to c, with 67% of its kinetic energy on Cs (35% on Cs1 and 31% on Cs2), 23% on Pb and 11% on S. Under 40 cm⁻¹ the fit can be off by tens of cm⁻¹, and can hide a weak instability. A mode can be low because its atoms are heavy, so these shares needn't show which atom is held most loosely.", "At 300 K its phonons are strongly damped. Heat then also shifts their frequencies, which is left out, and can change the value by a third or more.", "A separate calculation of its harmonic spectrum, by frozen waves, found no imaginary mode at its own wavevectors.", "The remaining notes are on the crystal's structure and ground state.", "Spin–orbit coupling narrows the gap in r²SCAN+rVV10 little, if at all. In our tests on such compounds of Pb, Bi or Po, that gap was typically 20 to 30% narrower than HSE06's, which may itself be too wide."]}, "run_times": {"this_property": ["Drawing of randomly displaced supercells: 1 s on 4 vCPUs (AMD EPYC).", "r²SCAN+rVV10 single point, 68 runs: from 6 s (66 atoms, 2 k-points) to 78 s (110 atoms, 2×2×2 k-mesh) on 16 vCPUs, summing to 30 min.", "r²SCAN DFPT permittivity and Born charges with their ground state (22 atoms, 36 k-points, further k-points of its own for the field's response): 44 s on 16 vCPUs (Intel Xeon).", "phono3py and FourPhonon, phonon Boltzmann transport with three-phonon scattering and randomly sampled four-phonon processes, after a fit of force constants to given forces (22 atoms, 225 three-phonon q-points): 2.8 min on 16 vCPUs (AMD EPYC).", "Together these used 9.0 vCPU-hours."]}}